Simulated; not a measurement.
{"fragment": "cyclo[CH2CH2CH2CH2CHCH]", "formula": "C6H10", "face": "TiSi(210)", "about": "Part of a network of reactions for the thermal atomic layer deposition of TiSi on itself. The slab was cut from the crystal at rev-vdW-DF2's lattice (a = 6.520, b = 3.632, c = 4.994 Å), and is 8.2 Å thick, with its lowest 56% of atoms held and Si outermost. In rev-vdW-DF2 it had the lowest surface energy of 38 endings of 9 low-index faces that aren't polar, each in its smallest cell, at chemical potentials midway between those of the film's equilibria with its two neighbouring solids. In rev-vdW-DF2's tests of this slab with Cl, CO and an adatom, a finer k-mesh than the energies' moved an energy of adsorption by up to 0.005 eV (0.3%), a wider cell (where the site was the same) by 0.006 eV (0.4%), and more held layers by 0.03 eV (1.6%), where the percentages are of those energies' mean size.", "method": "Plane-wave PAW DFT. rev-vdW-DF2 made the structures and vibrations, from starts that learned potentials proposed, and r²SCAN+rVV10, optB88-vdW and RPBE are single points on those structures. optB88-vdW is close kin to rev-vdW-DF2, so their agreement shows little, and RPBE has no dispersion, so it binds large fragments too weakly. A star marks what is adsorbed. Each fragment is alone in its cell on a clean face, where a film that grows is crowded and rough. Energies are electronic, with no zero-point energy unless they say so. The slab is Ti32Si32, with its lowest 36 atoms held, in a cell of 0.97 nm² by 27.5 Å, with a dipole correction. Its k-mesh is 2×2 shifted for structures and 3×3 shifted for energies, which are extrapolated from a Gaussian smearing of 0.2 eV. Each energy had a search for lower electronic states. rev-vdW-DF2's also tested for a magnet, and the other methods have spin only where it found one. Free molecules and solids were relaxed in rev-vdW-DF2 too, in cells and meshes of their own, and each method has one cutoff for them and the slab. Atoms count as bonded within 1.22 times the sum of their covalent radii plus 0.1 Å, and hollows of different stacking aren't told apart. Wavenumbers are with the slab held still, so by the reduced mass the stretch of a bond to one of its atoms is too low, by up to about half where that atom is much the lighter.", "search": "The learned potential PET-MAD relaxed 112 starts, which were made by docking it at random sites. It then tried 96 changes to the lowest. Another learned potential relaxed 144 more starts. DFT relaxed 5 of the proposed structures.", "known_errors": ["Against 9 binding energies of H, O and small molecules on Ru, Rh and Ir, derived from measurements, the mean absolute error was 0.33 eV (29% of the mean size) in rev-vdW-DF2, 0.49 (43%) in r²SCAN+rVV10, 0.33 (29%) in optB88-vdW and 0.29 (25%) in RPBE. In rev-vdW-DF2, all of them were too strong. RPBE's error is mostly that of NH₃ and two alkanes, which it binds too weakly or not at all. In rev-vdW-DF2, 7 differences between them of over 0.2 eV (0.61 on average) were 25% off, and 100% had the right sign. So rev-vdW-DF2 missed our pass mark (0.2 eV and 25%, with differences under 50% off and 85% right in sign). Trends between faces are barely tested. No measured case had a halogen, a precursor or a large ligand, or was on Mo or a compound.", "A random 75 early fragments were searched again, about three times as hard and from another seed. In rev-vdW-DF2 that found a state over 0.1 eV lower (3% of a mean formation energy) in 6 of them, by at most 0.8 eV. The larger ones among them had had about 50 to 65 starts on PET-MAD, where later ones have 112."], "adsorption_energy_eV": {"reaction": "cyclo[CH2CH2CH2CH2CHCH](g) → cyclo[CH2CH2CH2CH2CHCH]*", "rev-vdW-DF2": -0.83, "r²SCAN+rVV10": -0.87, "optB88-vdW": -0.9, "RPBE": 0.08, "range": "0.98 eV, 146% of their mean size (0.07 eV without RPBE)", "signs": "differ, but only by RPBE's"}, "formation_energy_eV": {"reaction": "6 CH4(g) → cyclo[CH2CH2CH2CH2CHCH]* + 7 H2(g)", "rev-vdW-DF2": 4.4, "r²SCAN+rVV10": 5.04, "optB88-vdW": 4.31, "RPBE": 6.1, "range": "1.79 eV, 36% of their mean size (0.73 eV without RPBE)", "signs": "agree"}, "desorption": {"about": "Whole, by detailed balance with an ideal gas, assuming that every collision sticks with no barrier, on 15 sites a nm². It may react sooner. The adsorbate's atoms vibrate harmonically on a rigid slab, with imaginary modes and those under 50 cm⁻¹ raised to that, which understates the entropy of what is loosely bound.", "°C": [200, 300, 400], "rev-vdW-DF2_zero_point_change_on_adsorbing_eV": 0.01, "free_energy_of_adsorption_at_10_Pa_eV": {"rev-vdW-DF2": [0.39, 0.64, 0.88], "r²SCAN+rVV10": [0.35, 0.59, 0.83], "optB88-vdW": [0.32, 0.56, 0.8]}, "log10_rate_constant_per_s": {"rev-vdW-DF2": [8.1, 9.5, 10.4], "r²SCAN+rVV10": [7.7, 9.1, 10.1], "optB88-vdW": [7.3, 8.8, 9.9], "range": [0.8, 0.7, 0.5]}, "unbound_at_this_structure_or_too_weakly_bound_for_a_rate_in": ["RPBE"]}, "in_rev-vdW-DF2": {"bonded": "no bond to the slab", "bonds_to_the_slab_Å": "none, and the nearest contact is 2.73 Å", "own_bonds_Å": {"C1–C3": 1.35, "C3–C5": 1.51, "C5–C8": 1.53, "C8–C11": 1.53, "C1–C14": 1.5, "C11–C14": 1.53}, "bader_charge_e": -0.06, "bader_charges_e": {"C1": -0.11, "C3": -0.13, "C5": 0.04, "C8": 0.05, "C11": 0.04, "C14": 0.04}, "work_function_eV": {"clean": 4.59, "with_it": 3.94}, "largest_move_of_a_slab_atom_Å": 0.15, "wavenumbers_cm-1": "35 51 63 89 94 120 220 274 368 441 489 631 703 786 811 862 886 893 940 983 1026 1050 1051 1109 1124 1199 1221 1248 1303 1313 1323 1334 1370 1401 1406 1433 1441 1602 2877 2894 2904 2920 2930 2948 2969 2974 3005 3028", "structure_Å": "C1 0.00 0.00 2.52; H2 -1.01 0.31 2.22; C3 0.36 -1.30 2.38; H4 -0.38 -2.01 1.97; C5 1.65 -1.85 2.93; H6 1.47 -2.87 3.31; H7 2.39 -1.96 2.12; C8 2.22 -0.95 4.03; H9 3.23 -1.28 4.30; H10 1.60 -1.03 4.94; C11 2.25 0.51 3.57; H12 2.89 0.59 2.67; H13 2.70 1.16 4.33; C14 0.85 1.02 3.22; H15 0.90 1.95 2.62; H16 0.31 1.31 4.15"}, "run_times": ["a search for a fragment's poses with the learned potential PET-MAD (80 atoms): 397 s on 16 vCPUs (AMD EPYC).", "relaxations with a learned potential, and not DFT (80 atoms): 24 s on one shared H100.", "rev-vdW-DF2 relaxation of a slab, 6 runs (64 to 80 atoms): 52 to 784 s each on 16 vCPUs (AMD EPYC, Intel Xeon).", "rev-vdW-DF2 single point on a slab, with a search for lower electronic states, 3 runs (64 to 80 atoms): 33 to 312 s each on 16 vCPUs (AMD EPYC, Intel Xeon).", "r²SCAN+rVV10 single point on a slab, with a search for lower electronic states, 2 runs (64 to 80 atoms): 89 to 266 s each on 16 vCPUs (AMD EPYC).", "optB88-vdW single point on a slab, with a search for lower electronic states, 2 runs (64 to 80 atoms): 43 to 85 s each on 16 vCPUs (Intel Xeon).", "RPBE single point on a slab, with a search for lower electronic states, 2 runs (64 to 80 atoms): 33 to 48 s each on 16 vCPUs (AMD EPYC).", "rev-vdW-DF2 force constants of an adsorbate by finite differences in the DFT code, 3 runs (80 atoms): 363 to 638 s each on 16 vCPUs (AMD EPYC)."]}